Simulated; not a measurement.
{"formula": "CsAuP", "space_group": "Cmce", "property": "orbital make-up of the electronic states", "method": {"name": "r²SCAN+rVV10, with Löwdin's projections of the states", "program": "our DFT code", "known_error": "In our tests on 61 crystals, our DFT code and VASP agreed within 0.05 eV on a centre and 1 point on a share nine times in ten, but another choice of orbitals often changes a share by 10 to 60% of itself, and typically moves a centre by 0.1 eV, or by 0.3 for an early metal's d and 0.7 for a metal's p."}, "notes": ["Our DFT code projects the states on free atoms' orbitals, made orthogonal by Löwdin's method, and our own script averages over energy, so counts and shares are approximate.", "A shell's centre is the mean energy of the middle 80% of its filled states, over all its element's atoms, and its marks are the means around their 10% and 90% points. Its count includes its share of the bonds, so a formally empty shell has one too.", "Energies are from the valence-band top, and states are counted down to −12 eV, or −17 for Cs 5p and P 3p. A shell may have gaps between its marks, so its centre is a mean and needn't be a level. Weight in a distant band can pull a mark far out, and the centre too.", "The shares of the highest filled and the lowest empty state are means over any states that are degenerate with them. Those within 0.3 eV can differ, since a flatter band nearby can outweigh that state.", "The empty d shell of Cs isn't projected on, so the other atoms' shares take in part of that weight.", "These states are calculated without spin–orbit coupling, which would split Au 5d and Cs 5p."], "caution": "Some of these results are doubtful; see the notes after them.", "structure": {"cell": {"a": 6.782, "b": 12.759, "c": 8.342}, "sites": [["Cs", "8f", 0, 0.15, 0.1212], ["Au", "8e", 0.25, 0.4169, 0.25], ["P", "8f", 0, 0.0823, 0.5493]], "relaxed_in": "r²SCAN+rVV10", "starting_structure": "a calculated one from the Alexandria database"}, "values": {"filled_shells": {"Cs 5p": {"electrons_per_atom": 6.0, "centre_eV": -9.43, "lower_mark_eV": -9.9, "upper_mark_eV": -8.8}, "Au 5d": {"electrons_per_atom": 9.7, "centre_eV": -4.2, "lower_mark_eV": -5.5, "upper_mark_eV": -3.2}, "P 3p": {"electrons_per_atom": 4.0, "centre_eV": -3.0, "lower_mark_eV": -7.1, "upper_mark_eV": -0.5}}, "shares_within_0.3_eV_of_the_valence_band_top_percent": {"P 3p": 80, "Au 5d": 8, "the rest": 11}, "shares_within_0.3_eV_of_the_conduction_band_bottom_percent": {"P 3p": 15, "Au 5d": 3, "the rest": 81}, "shares_of_the_highest_filled_state_percent": {"P 3p": 82, "Au 5d": 8, "the rest": 10}, "shares_of_the_lowest_empty_state_percent": {"P 3p": 12, "Au 5d": 4, "the rest": 84}}, "ground_state": {"method": "r²SCAN+rVV10", "program": "our DFT code", "energy_above_hull_meV_per_atom": 0, "magnetic_order": "none"}, "notes_on_the_results": {"notes": ["The highest energy at which Cs 5p holds most of the states is −8.92 eV, with no empty range between that and the next filled states.", "The rest of the states lies in shells that aren't named, such as most elements' outer s, or in no orbital, as between the atoms. At the conduction-band bottom it is so large that the named shells are a poor description. Most metals' empty p shells aren't projected on, so their neighbours' counts and shares take in part of that weight.", "The remaining notes are on the crystal's structure and ground state.", "At its size, the gap in r²SCAN+rVV10 is typically 20 to 40% too narrow, by our tests, and can be under half the real one."]}, "run_times": {"this_property": ["Our DFT code, r²SCAN+rVV10 single point with density of states (12 atoms, 75 k-points, 700-point k-mesh for the density of states): 42 s on 16 vCPUs (Intel Xeon)."]}}